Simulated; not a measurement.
{"formula": "BaLu2O4", "space_group": "Fd-3m", "property": "electronic permittivity and Born charges", "method": {"name": "HSE06 perturbation theory, with the ions held, on the structure from r²SCAN", "program": "dft", "known_error": "In our tests of HSE06 on 19 crystals without moments, the electronic permittivity was typically 2% from the measured one, and at worst 35% too low."}, "notes": ["The indices and the reflectance, at normal incidence, hold well below the gap and above the vibrations, and the polarisability is by Clausius and Mossotti's relation.", "Tensors have x along a and y in the plane of a and b, and a Born tensor is that of the atom at its site's listed position, with a row for each direction of the field.", "The structure's stability wasn't tested in HSE06.", "The remaining notes are on the crystal's structure and ground state.", "The gap in r²SCAN is typically 20 to 30% too narrow, by our tests."], "caution": "The crystal's structure or ground state is in some doubt; see the notes after the results.", "values": {"electronic_permittivity": 3.53, "refractive_index": 1.88, "principal_refractive_indices": [1.879, 1.879, 1.879], "birefringence": 0.0, "reflectance_below_the_gap": 0.093, "electronic_polarisability_Å3_per_formula_unit": 12.8, "electronic_permittivity_tensor": [[3.53, 0, 0], [0, 3.53, 0], [0, 0, 3.53]], "born_charges_e": [{"site": "Ba", "mean": 2.7}, {"site": "Lu", "mean": 3.58, "tensor": [[3.58, 0.6, 0.6], [0.6, 3.58, 0.6], [0.6, 0.6, 3.58]]}, {"site": "O", "mean": -2.47, "tensor": [[-2.47, -0.07, -0.07], [-0.07, -2.47, -0.07], [-0.07, -0.07, -2.47]]}]}, "structure": {"origin_choice": 2, "cell": {"a": 9.787}, "sites": [["Ba", "8a", 0.125, 0.125, 0.125], ["Lu", "16d", 0.5, 0.5, 0.5], ["O", "32e", 0.2714, 0.2714, 0.2714]], "relaxed_in": "r²SCAN", "starting_structure": "a calculated one from the Open Quantum Materials Database"}, "ground_state": {"method": "r²SCAN", "program": "dft", "energy_above_hull_meV_per_atom": 45, "magnetic_order": "none"}, "notes_on_the_results": {"notes": ["The remaining notes are on the crystal's structure and ground state.", "Another structure of this formula, one from the Materials Project in space group Pnma, lies 45 meV per atom below the crystal."]}, "run_times": {"this_property": ["HSE06 single point (14 atoms, 16 k-points): 11 s on 16 vCPUs (Intel Xeon).", "HSE06 DFPT permittivity and Born charges with their ground state (14 atoms, 16 k-points, further k-points of its own for the field's response): 46 s on 16 vCPUs (Intel Xeon).", "Together these used 15 vCPU-minutes."]}}